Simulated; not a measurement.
{"formula": "BaPtAuZn2", "space_group": "I4mm", "property": "orbital make-up of the electronic states", "method": {"name": "r²SCAN, with Löwdin's projections of the states", "program": "our DFT code", "known_error": "In our tests on 61 crystals, our DFT code and VASP agreed within 0.05 eV on a centre and 1 point on a share nine times in ten, but another choice of orbitals often changes a share by 10 to 60% of itself, and typically moves a centre by 0.1 eV, or by 0.3 for an early metal's d and 0.7 for a metal's p."}, "notes": ["Our DFT code projects the states on free atoms' orbitals, made orthogonal by Löwdin's method, and our own script averages over energy, so counts and shares are approximate.", "A shell's centre is the mean energy of the middle 80% of its filled states, over all its element's atoms, and its marks are the means around their 10% and 90% points. Its count includes its share of the bonds, so a formally empty shell has one too.", "In our tests against measurement (in arXiv:1505.05245 and arXiv:2007.11150), r²SCAN put the d states of Zn and Cd 1.6 to 3.2 eV too high.", "Energies are from the Fermi level, and states are counted down to −12 eV, or −17 for Ba 5p and Zn 3d. A shell may have gaps between its marks, so its centre is a mean and needn't be a level. Weight in a distant band can pull a mark far out, and the centre too.", "Densities of states are of both spins, and are converged to about 5%, except beside narrow peaks and in dips. Those at the Fermi level are averaged over about 0.1 eV, so beside a steep edge they take in its tail.", "The empty d shell of Ba is projected on for the shares, and not for the counts.", "The d shell of Ba is wide enough to take in part of the neighbours' states, so its weight at the Fermi level can be too high.", "These states are calculated without spin–orbit coupling, which would split Au 5d, Ba 5p and Pt 5d."], "caution": "Some of these results are doubtful; see the notes after them.", "values": {"filled_shells": {"Ba 5p": {"electrons_per_atom": 6.0, "centre_eV": -13.61, "lower_mark_eV": -13.7, "upper_mark_eV": -13.1}, "Pt 5d": {"electrons_per_atom": 9.5, "centre_eV": -3.0, "lower_mark_eV": -4.8, "upper_mark_eV": -1.9}, "Au 5d": {"electrons_per_atom": 9.8, "centre_eV": -4.87, "lower_mark_eV": -6.0, "upper_mark_eV": -3.7}, "Zn 3d": {"electrons_per_atom": 10.0, "centre_eV": -7.44, "lower_mark_eV": -7.6, "upper_mark_eV": -6.9}}, "states_at_the_fermi_level_per_eV_per_atom": 0.43, "mean_states_per_eV_per_atom_in_ranges_from_the_fermi_level": {"−1.5 to 0 eV": 0.33, "−0.3 to 0 eV": 0.34, "0 to 0.3 eV": 0.48, "0 to 1.5 eV": 0.52}, "shares_at_the_fermi_level_percent": {"Ba 5d": 30, "Pt 5d": 10, "Au 5d": 3, "Zn 3d": 1, "the rest": 57}, "states_at_the_fermi_level_per_eV_per_atom_of_its_element": {"Ba 5d": 0.63, "Pt 5d": 0.22, "Au 5d": 0.064, "Zn 3d": 0.006}}, "structure": {"cell": {"a": 4.456, "c": 11.04}, "sites": [["Ba", "2a", 0, 0, 0], ["Pt", "2a", 0, 0, 0.3692], ["Au", "2a", 0, 0, 0.6236], ["Zn", "4b", 0, 0.5, 0.257]], "relaxed_in": "r²SCAN", "starting_structure": "a calculated one from the Open Quantum Materials Database"}, "ground_state": {"method": "r²SCAN", "program": "our DFT code", "energy_above_hull_meV_per_atom": 33, "magnetic_order": "none"}, "notes_on_the_results": {"notes": ["Within 1.5 eV of the Fermi level the density of states, per eV and atom and averaged over about 0.1 eV, is highest (0.63) at +0.85 eV. Within 1.5 eV of the Fermi level it is lowest (0.29) at −0.60 eV.", "The rest of the states lies in shells that aren't named, such as most elements' outer s, or in no orbital, as between the atoms. At the Fermi level it is so large that the named shells are a poor description. Most metals' empty p shells aren't projected on, so their neighbours' counts and shares take in part of that weight."]}, "run_times": {"this_property": ["Our DFT code, r²SCAN single point with density of states, 2 runs (5 atoms, 9×9×9 k-mesh, 16×16×16 k-mesh for the density of states): 76 s each on 4 vCPUs (AMD EPYC).", "Of these, the runs added for the analysis of the shells (methods run: r²SCAN) used 5.1 vCPU-minutes.", "Of these, the runs added for the analysis of the Fermi level (methods run: r²SCAN) used 5.1 vCPU-minutes.", "A calculation may also rest on runs that weren't added for it."]}}